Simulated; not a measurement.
{"formula": "Ca2Pd5Cu5", "space_group": "Pmmm", "property": "optical response and colour of a metal", "method": {"name": "r²SCAN", "program": "dft", "known_error": "In our tests on 21 metals, its reflectance near 633 nm missed the measured one by 4 percentage points in the median, but by 19 to 28 in copper, TiN and AuAl₂, and in an earlier test by 38 in VN."}, "notes": ["The spectrum is that of independent particles, without local fields or spin–orbit coupling. The free electrons' damping isn't calculated, but taken as 0.1 eV. The transitions between bands are smeared by 0.1 eV, and their lifetimes, which would smooth peaks and dips, are left out.", "A reflectance is a flat surface's at normal incidence, and the colour is that of its mirror reflection in daylight. They and ε are means over polarisations. The film is free-standing and has that mean ε, and the sunlight is AM1.5G. The sphere is far smaller than the wavelength, and a value for a range is a mean over photon energy.", "r²SCAN puts the filled d bands of Cu too high, so any transitions from them begin too low, in a true metal by some tenths of an eV.", "The lowest plasmon is taken as the first energy at which ε₁ rises through zero with an ε₂ under 2, or under 5 if that zero is sharp. The strongest peak of energy loss can lie far higher."], "values": {"unscreened_plasma_energy_of_free_electrons_eV": 4.84, "least_unscreened_plasma_energy_over_polarisations_eV": 4.51, "polarisation_of_plasmon_and_onset": "along a", "lowest_plasmon_eV": 7.24, "interband_onset_eV": null, "reflectance_percent": {"450 nm": 51, "550 nm": 52, "633 nm": 58, "650 nm": 58}, "permittivity_at_633_nm": {"ε1": -5.6, "ε2": 15}, "interband_ε2": {"0.5 eV": 32, "0.75 eV": 31, "1 eV": 30, "1.25 eV": 25, "1.5 eV": 21, "2 eV": 14, "3 eV": 10, "5 eV": 4.9}, "plasmonic_quality_−ε1/ε2_at_633_nm": 0.38, "colour_CIELAB": {"L*": 78, "a*": 4, "b*": 3, "C*": 5}, "sunlight_absorbed_by_an_opaque_piece_percent": 40, "daylight_through_a_10_nm_film_percent": 33, "width_of_hyperbolic_range_eV": 0.0, "absorption_of_a_small_sphere_in_water_um2_per_um3": {"400 to 700 nm": 20, "700 to 1350 nm": 6.3}, "mean_interband_ε2_from_800_to_2500_nm": 28}, "structure": {"cell": {"a": 4.298, "b": 5.041, "c": 8.968}, "sites": [["Ca", "1a", 0, 0, 0], ["Ca", "1g", 0, 0.5, 0.5], ["Pd", "1d", 0.5, 0, 0.5], ["Pd", "2q", 0, 0, 0.3207], ["Pd", "2r", 0, 0.5, 0.1641], ["Cu", "1f", 0.5, 0.5, 0], ["Cu", "4v", 0.5, 0.251, 0.2443]], "relaxed_in": "r²SCAN", "starting_structure": "a calculated one from the Alexandria database"}, "ground_state": {"method": "r²SCAN", "program": "dft", "energy_above_hull_meV_per_atom": 16, "magnetic_order": "none"}, "notes_on_the_results": {"notes": ["The free electrons' plasma energy is 4.84 eV (5.2 along a, 4.8 along b and 4.5 along c). The plasmon is given for light polarised along a, where the crystal conducts best. With the transitions between bands, the lowest plasmon lies at 7.24 eV, where that polarisation's ε₁ rises through zero and ε₂, with the free electrons' part, is 1.3. By axis, the lowest plasmons are: 7.24 eV along a, 7.89 eV (a zero at 2.48 eV is too damped) along b and 7.69 eV (a zero at 1.53 eV is too damped) along c.", "For light polarised along a, the ε₂ of the transitions between bands is already over 1 at 0.3 eV, the lowest energy that is looked at, so no onset is given. A clear window, in which it stays under 1 just above the plasmon, is looked for only where the plasmon lies under 5 eV.", "At 633 nm, by axis, ε is −12 + 14i along a, −1.1 + 14i along b and −3.4 + 16i along c. Depending on the polarisation, it reflects 69% along a, 49% along b and 55% along c, a contrast of 20 points.", "The absorption of a small sphere of it in water has no strong, clear peak between 0.5 and 5 eV, but rises to 104 μm² per μm³ by 5 eV. The sphere's plasmon needs ε₁ near −3.5 and a small ε₂.", "From 2.48 eV to 3.17 eV, ε₁ is negative for one polarisation and positive for another, and that is the widest of several such stretches. But to count as hyperbolic it has to be larger in size than ε₂ in both, and no such range is 0.05 eV wide. Within that stretch it comes nearest at 2.68 eV, where ε is −7.0 + 12i along a, 0.45 + 11i along b and −2.1 + 12i along c."]}, "run_times": {"this_property": ["r²SCAN single point with independent-particle optics (12 atoms, 320 k-points, 160-point k-mesh for the optics, 198 bands, k·p interpolation between the k-points): 2.8 min on 4 vCPUs (AMD EPYC)."]}}